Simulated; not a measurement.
{"subject": "Diffusion of one Mo adatom on one layer of pseudomorphic Mo on Ru(0001)", "series": ["Adatoms on one layer of pseudomorphic Mo on Ru(0001), in which the adatom changes", "Mo adatoms on Ru(0001), with a pseudomorphic cap beneath them, in which the cap changes"], "substrate": "The cell has Mo₁₆Ru₄₈ and one adatom, in 10.79 × 10.79 Å at 60°, and is 21.9 Å high. It was cut from the hcp crystal (a = 2.697 Å in r²SCAN+rVV10, and r²SCAN+rVV10's c/a of 1.577), with close-packed rows along x, and its lowest 32 atoms are held. The added element's arrangement is a chosen model, begun on the sites that continue the metal's own stacking, and wasn't compared with others, such as mixed, clustered or misfitted ones. The clean slab was relaxed in each semilocal method, also from one random shake, which found nothing lower by over 0.02 eV. No other reconstruction was tried, whatever the real face does.", "method": {"r²SCAN+rVV10": "Plane-wave PAW in the DFT code, with a cutoff of 450 eV (the middle of a smooth one), 3 × 3 k-points centred on Γ, Gaussian smearing of 0.15 eV extrapolated to zero, and a dipole correction. Sites and saddles were run without spin, unless a test of each found a lower magnetic state. Each site and saddle is converged to 0.03 eV/Å on DFT's own forces, and each saddle's DFT curvature along its path is negative or nearly zero, unless a doubt says otherwise. Forces had an SCF tolerance of 1e-6 eV an atom, which is looser than the default. Each energy had the default, and the program's search for lower electronic states.", "PBEsol": "Converged in the same way at its own lattice constant (-0.2%), with a cutoff of 420 eV. Its points began at r²SCAN+rVV10's, and it had no search of its own for other sites or paths.", "RPBE": "Converged in the same way at its own lattice constant (+1.4%), with a cutoff of 420 eV. Its points began at r²SCAN+rVV10's, and it had no search of its own for other sites or paths.", "search": "The learned potential PET-MAD-S v1.6.0 and then PET-OMat-S v1.0.0, corrected to this case's 12 r²SCAN+rVV10 points, proposed the structures. From 6 unlike places it found 1 site and traced 1 path between sites, and 1 exchange with one surface atom, of which DFT followed the lowest if it came within about 0.6 eV of the hops. Every energy here is DFT's, but which sites a saddle joins, and the stability of each point in other directions, rest on that corrected potential. An exchange that DFT didn't follow can still end far below the adatom's lowest site.", "left_out": "The energies have no zero-point or thermal part, and no spin–orbit coupling. The cell is neutral, and the surface has no defects but those named."}, "known_errors": ["No measurement on a strained, capped, alloyed or partly covered metal was compared. Against 87 measured barriers on flat faces, mostly of metals, r²SCAN+rVV10's median error is 26% (0.08 eV), more often too high than too low, which misses our mark of 20%. Between cases that share an adatom or a substrate and differ by over 0.1 eV, it has the right order in 169 of 186 pairs, with a mean error of 47% of the mean difference. The measurements have errors too, and those of different laboratories sometimes differ severalfold. On the 67 that all three have, the median errors are 25% in r²SCAN+rVV10, 26% in PBEsol and 19% in RPBE.", "Against 26 measured adsorption energies of metal atoms, nearly all on metals, r²SCAN+rVV10's median error is 26% (0.53 eV; always guessing the measured median gives 15%), and it binds too strongly in 21. That misses our mark of 10%.", "A harder search from other starts, begun on another potential, was made for 24 random cases of this sort. It changed none of 31 barriers by over 0.03 eV, and 2 more had a value in only one of the searches. Rearranged structures are only met by chance, and it met one over 0.1 eV below the usual search's lowest in 1 of those cases. In one its lowest site was 1.6 eV (20%) higher.", "In 15 random cases on flat metals, two more layers with a finer k-mesh and more vacuum changed barriers by a mean of 0.01 eV (2% of their mean size) and at most 0.03 eV, and adsorption energies by a mean of 0.04 eV (1% or less of their mean size) and at most 0.14 eV. In 1 case the larger cell gave no barrier. In one more the two cells' lowest sites were unlike structures, 2.8 eV apart.", "In 11 random cases on flat metals, a wider cell changed barriers by a mean of 0.01 eV (3% of their mean size) and at most 0.07 eV, and adsorption energies by a mean of 0.04 eV (1% of their mean size) and at most 0.11 eV. In one more the two cells' lowest sites were unlike structures, 1.1 eV apart."], "meanings": "An adsorption energy is from the clean slab and the free atom, and is negative where the atom binds. A barrier for hopping is the highest saddle on the lowest route that was found from the adatom's lowest site to a copy of it, less that site's energy. A structure counts as rearranged, and not as a site, if an atom of the slab has left its place, or if the adatom lies over 2 Å below where it would touch the slab from above (by covalent radii).", "energies_eV": {"barrier for hopping, in the easiest direction": {"r²SCAN+rVV10": 0.306, "PBEsol": 0.338, "RPBE": 0.315}, "adsorption energy": {"r²SCAN+rVV10": -5.017, "PBEsol": -6.025, "RPBE": -4.789}}, "agreement_between_methods": ["The barrier for hopping spans 0.032 eV among these 3 methods, or 10% of their mean size.", "The adsorption energy spans 1.236 eV among these 3 methods, or 23% of their mean size.", "They agree on the sign of each energy that more than one of them gives."], "rates_per_second": {"about": "At 25, 100, 250 and 400 °C, for crossing one copy of that saddle from the site that its barrier counts from, by transition-state theory with no tunnelling or recrossing. Every method takes r²SCAN+rVV10's prefactors, which treat the adatom alone, on a held slab, as a quantum harmonic oscillator. The prefactors haven't been checked against measurements, and an error of 0.1 eV in a barrier changes a rate 49-fold at 25 °C and 5.6-fold at 400 °C.", "hopping, in the easiest direction": {"prefactor": "2.7e12, 2.7e12, 2.7e12, 2.7e12 (from vibrations of 2.9, 3.0 and 7.3 THz at the site, and 3.4 and 7.1 THz across the saddle)", "r²SCAN+rVV10": "1.8e7, 2.0e8, 3.0e9, 1.4e10", "PBEsol": "5.2e6, 7.3e7, 1.5e9, 7.9e9", "RPBE": "1.3e7, 1.5e8, 2.5e9, 1.2e10", "fastest_over_slowest": "3.5, 2.7, 2, 1.7"}}, "routes_in_r²SCAN+rVV10": {"barrier for hopping, in the easiest direction": "Routes of this height span the whole plane. On the corrected potential one of them has 1 move, of 2.7 Å, and advances by (2.7, 0.0) Å."}, "sites_and_saddles_in_r²SCAN+rVV10": {"lowest site": {"place": "an hcp hollow (above an atom of the second layer)", "nearest_neighbours_A": "2 Mo at 2.43, 1 Mo at 2.44", "height_over_the_clean_slab's_outermost_atom_A": 1.82, "most_displaced_atom_of_the_slab": "Mo, by 0.08 Å", "adatom's_Bader_charge_e": -0.01, "adatom's_Hirshfeld_moment_muB": 0.0, "change_in_the_work_function_eV": -0.48, "atoms_around_the_adatom_A": "Mo 0.00 0.00 0.00; Mo 1.40 -0.82 -1.81; Mo -0.01 1.62 -1.81; Mo -1.41 -0.81 -1.81; Mo 2.63 1.52 -1.76; Mo -0.01 -3.06 -1.76; Mo -2.65 1.53 -1.76; Ru -0.01 0.00 -3.98"}, "saddle of the hop": {"energy_over_the_lowest_site_eV": 0.306, "place": "0.4 Å from an fcc hollow (above no atom of the second layer)", "nearest_neighbours_A": "1 Mo at 2.38, 2 Mo at 2.49", "height_over_the_clean_slab's_outermost_atom_A": 1.8, "most_displaced_atom_of_the_slab": "Mo, by 0.26 Å", "adatom's_Bader_charge_e": -0.04, "adatom's_Hirshfeld_moment_muB": 0.0, "change_in_the_work_function_eV": -0.46, "adatom's_rough_share_of_the_motion_along_the_path": 0.81, "atoms_around_the_adatom_A": "Mo 0.00 0.00 0.00; Mo 0.00 -1.43 -1.90; Mo 1.35 1.13 -1.76; Mo -1.35 1.13 -1.76; Mo 2.67 -1.16 -1.72; Mo -2.67 -1.16 -1.72; Mo 0.00 3.46 -1.79"}}, "clean_surface": {"work_function_eV": {"r²SCAN+rVV10": 5.16, "PBEsol": 5.09, "RPBE": 4.75}, "top_layer's_d_band_centre_from_the_Fermi_level_eV": {"r²SCAN+rVV10": {"Mo": -0.0}}}, "free_atom": {"moment_muB": {"r²SCAN+rVV10": 6.0, "PBEsol": 6.0, "RPBE": 6.0}}, "run_times": ["r²SCAN+rVV10 relaxation of a bulk metal in the DFT code (2 atoms): 12 s on 8 vCPUs (AMD EPYC).", "r²SCAN+rVV10 relaxation of a clean slab (64 atoms): 335 s on 16 vCPUs (AMD EPYC).", "search for sites and paths on the learned potential PET-MAD-S v1.6.0 (65 atoms): 276 s on 8 vCPUs (AMD EPYC).", "r²SCAN+rVV10 single points that steer the search in the DFT code, 4 runs (65 atoms): 50 to 646 s each on 16 vCPUs (AMD EPYC, Intel Xeon).", "search for sites and paths on the learned potential PET-OMat-S v1.0.0, corrected to the DFT points so far, 3 runs (65 atoms): 72 to 237 s each on 8 vCPUs (AMD EPYC, Intel Xeon).", "r²SCAN+rVV10 points that settle a minimum, and its search for lower states, in the DFT code (65 atoms): 403 s on 16 vCPUs (AMD EPYC).", "r²SCAN+rVV10 points that settle a saddle, and its search for lower states, in the DFT code (65 atoms): 433 s on 16 vCPUs (AMD EPYC).", "r²SCAN+rVV10 single point of a clean slab, with the search for lower states, in the DFT code (64 atoms): 490 s on 16 vCPUs (AMD EPYC).", "r²SCAN+rVV10 states of a free atom in the DFT code (1 atoms): 25 s on 8 vCPUs (AMD EPYC).", "r²SCAN+rVV10 single points for the adatom's vibrations in the DFT code, 2 runs (65 atoms): 186 to 188 s each on 16 vCPUs (AMD EPYC).", "PBEsol relaxation of a bulk metal in the DFT code (2 atoms): 8 s on 8 vCPUs (AMD EPYC).", "PBEsol relaxation of a clean slab, 2 runs (64 atoms): 15 to 205 s each on 16 vCPUs (AMD EPYC).", "PBEsol single point of a clean slab, with the search for lower states, in the DFT code (64 atoms): 226 s on 16 vCPUs (AMD EPYC).", "PBEsol states of a free atom in the DFT code (1 atoms): 10 s on 8 vCPUs (AMD EPYC).", "PBEsol points that settle a minimum, and its search for lower states, in the DFT code (65 atoms): 322 s on 16 vCPUs (AMD EPYC).", "PBEsol points that settle a saddle, and its search for lower states, in the DFT code (65 atoms): 788 s on 16 vCPUs (Intel Xeon).", "RPBE relaxation of a bulk metal in the DFT code (2 atoms): 8 s on 8 vCPUs (AMD EPYC).", "RPBE relaxation of a clean slab, 2 runs (64 atoms): 20 to 212 s each on 16 vCPUs (AMD EPYC).", "RPBE single point of a clean slab, with the search for lower states, in the DFT code (64 atoms): 190 s on 16 vCPUs (AMD EPYC).", "RPBE states of a free atom in the DFT code (1 atoms): 9 s on 8 vCPUs (AMD EPYC).", "RPBE points that settle a minimum, and its search for lower states, in the DFT code (65 atoms): 418 s on 16 vCPUs (AMD EPYC).", "RPBE points that settle a saddle, and its search for lower states, in the DFT code (65 atoms): 328 s on 16 vCPUs (Intel Xeon)."]}